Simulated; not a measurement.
{"formula": "BaNi(SO4)2", "space_group": "C2/m", "property": "electronic permittivity and Born charges", "method": {"name": "HSE06 perturbation theory, with the ions held, on the structure from r²SCAN+U (U = 2.4 eV on Ni), in its magnetic order and averaged over that order's domains", "program": "dft", "known_error": "In our tests of HSE06 on 15 magnetic insulators, beside four in which it gave no value or didn't finish, the electronic permittivity was typically 6% from the measured one, and no crystal's mean error was much over 10%, except in two compounds of Eu, whose values were 20 and 51% too high."}, "notes": ["The indices and the reflectance, at normal incidence, hold well below the gap and above the vibrations, and the polarisability is by Clausius and Mossotti's relation. A single permittivity is a mean over directions, and the single index and the reflectance follow from the mean electronic permittivity. The principal indices are listed lowest first, and the birefringence is their spread.", "Tensors have x along a and y in the plane of a and b, and a Born tensor is that of the atom at its site's listed position, with a row for each direction of the field. An element's sites are numbered in the structure's order.", "The structure's stability wasn't tested in HSE06.", "The remaining notes are on the crystal's structure and ground state.", "In our tests on oxides of divalent Mn or Ni, the gap in r²SCAN with a U was mostly too narrow, by up to 1.8 eV.", "r²SCAN+U can choose the wrong magnetic order, or give one to a crystal that really has none."], "values": {"electronic_permittivity": 2.64, "refractive_index": 1.62, "principal_refractive_indices": [1.599, 1.633, 1.641], "birefringence": 0.042, "reflectance_below_the_gap": 0.057, "electronic_polarisability_Å3_per_formula_unit": 13.8, "electronic_permittivity_tensor": [[2.56, 0, 0.01], [0, 2.69, 0], [0.01, 0, 2.67]], "born_charges_e": [{"site": "Ba", "mean": 2.73, "tensor": [[2.36, 0, 0.1], [0, 2.7, 0], [-0.23, 0, 3.14]]}, {"site": "Ni", "mean": 2.36, "tensor": [[2.39, 0, -0.25], [0, 2.46, 0], [0.27, 0, 2.22]]}, {"site": "S", "mean": 3.77, "tensor": [[3.6, 0, 0.3], [0, 4.09, 0], [-0.09, 0, 3.61]]}, {"site": "O1", "mean": -1.44, "tensor": [[-1.91, 0, -0.86], [0, -0.9, 0], [-0.73, 0, -1.52]]}, {"site": "O2", "mean": -1.6, "tensor": [[-1.48, 0, 0.47], [0, -1.24, 0], [0.58, 0, -2.08]]}, {"site": "O3", "mean": -1.63, "tensor": [[-1.29, -0.74, 0.09], [-0.77, -2.27, 0.1], [0.11, 0.13, -1.34]]}]}, "structure": {"cell": {"a": 8.174, "b": 5.219, "c": 7.735, "beta": 95.56}, "sites": [["Ba", "2a", 0, 0, 0], ["Ni", "2c", 0, 0, 0.5], ["S", "4i", 0.375, 0, 0.7051], ["O", "4i", 0.2444, 0, 0.5641], ["O", "4i", 0.3157, 0, 0.8813], ["O", "8j", 0.02, 0.268, 0.3053]], "relaxed_in": "r²SCAN+U (U = 2.4 eV on Ni)", "starting_structure": "a calculated one from the Alexandria database"}, "ground_state": {"method": "r²SCAN+U", "program": "dft", "energy_above_hull_meV_per_atom": 16, "magnetic_order": "antiferromagnetic"}, "run_times": {"this_property": ["HSE06 single point (24 atoms, 12 k-points, spin-polarised): 45 s on 16 vCPUs (AMD EPYC).", "HSE06 DFPT permittivity and Born charges with their ground state (24 atoms, 12 k-points, further k-points of its own for the field's response, spin-polarised): 3.6 min on 32 vCPUs (AMD EPYC).", "Together these used 2.1 vCPU-hours."]}}